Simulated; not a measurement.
{"formula": "CaPd7Te2", "space_group": "I4/mmm", "property": "electric field gradients and quadrupole couplings", "method": {"name": "r²SCAN", "program": "our DFT code", "known_error": "In our tests on 74 crystals, 83 quadrupole couplings of various elements lay typically 10% from the measured ones, and within 25% four times in five, though small ones can be far off."}, "notes": ["The gradients are for atoms at rest. Vzz is the tensor's principal value of largest size. A coupling is the size of eQVzz/h, for the isotope's tabulated quadrupole moment Q (Stone, IAEA, INDC(NDS)-0833, 2021). A site's number counts its element's sites in the structure's order.", "Spin–orbit coupling is left out, which can move the gradients at and beside Te. In our tests it moved some heavy elements' by next to nothing, and Bi's in Bi₂Se₃ by over half."], "caution": "Some of these results are doubtful; see the notes after them.", "values": {"sites": {"Ca": {"Vzz_1e21_V_per_m2": 0.22, "asymmetry": 0.0, "Vzz_axis": "along c", "isotope": "43Ca", "quadrupole_coupling_size_MHz": 0.222, "highest_NQR_line_MHz": 0.048}, "Pd1": {"Vzz_1e21_V_per_m2": -4.06, "asymmetry": 0.0, "isotope": "105Pd", "quadrupole_coupling_size_MHz": 64.8, "highest_NQR_line_MHz": 19.4}, "Pd2": {"Vzz_1e21_V_per_m2": 2.09, "asymmetry": 0.0, "isotope": "105Pd", "quadrupole_coupling_size_MHz": 33.4, "highest_NQR_line_MHz": 10.0}, "Pd3": {"Vzz_1e21_V_per_m2": 2.48, "asymmetry": 0.2, "isotope": "105Pd", "quadrupole_coupling_size_MHz": 39.6, "highest_NQR_line_MHz": 11.8}, "Te": {"Vzz_1e21_V_per_m2": 4.92, "asymmetry": 0.0}}}, "structure": {"cell": {"a": 4.211, "c": 21.193}, "sites": [["Ca", "2a", 0, 0, 0], ["Pd", "2b", 0, 0, 0.5], ["Pd", "4d", 0, 0.5, 0.25], ["Pd", "8g", 0, 0.5, 0.0949], ["Te", "4e", 0, 0, 0.3299]], "relaxed_in": "r²SCAN", "starting_structure": "a calculated one from the Alexandria database"}, "ground_state": {"method": "r²SCAN", "program": "our DFT code", "energy_above_hull_meV_per_atom": 116, "magnetic_order": "none"}, "notes_on_the_results": {"notes": ["The gradient at Pd1, Pd2 and Pd3 is what is left of large parts that cancel. In our repeats of gradients over 0.3 × 10²¹ V/m² that passed our other checks, our DFT code's and VASP's sizes differed by over a quarter at 3 of 36 sites of Pd and 12 of 55 of Pt.", "At Pd1, Pd2, Pd3 and Te, a coarser mesh of k-points may change the gradient by up to a quarter, or by 0.04 × 10²¹ V/m² where it is small."]}, "run_times": {"this_property": ["Our DFT code, r²SCAN single point with electric field gradients, 2 runs (10 atoms): 12 s (2,304 k-points) and 14 s (1,125 k-points) on 16 vCPUs."]}}